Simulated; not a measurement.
{"formula": "BiN2F5", "space_group": "Immm", "property": "orbital make-up of the electronic states", "method": {"name": "r²SCAN+rVV10, with Löwdin's projections of the states", "program": "our DFT code", "known_error": "In our tests on 61 crystals, our DFT code and VASP agreed within 0.05 eV on a centre and 1 point on a share nine times in ten, but another choice of orbitals often changes a share by 10 to 60% of itself, and typically moves a centre by 0.1 eV, or by 0.3 for an early metal's d and 0.7 for a metal's p."}, "notes": ["Our DFT code projects the states on free atoms' orbitals, made orthogonal by Löwdin's method, and our own script averages over energy, so counts and shares are approximate.", "A shell's centre is the mean energy of the middle 80% of its filled states, over all its element's atoms, and its marks are the means around their 10% and 90% points. Its count includes its share of the bonds, so a formally empty shell has one too.", "What a shell has below the lowest energy that is counted, as in the 2s bands of N, O and F, is left out, so its count can be short.", "Energies are from the valence-band top, and states are counted down to −12 eV, or −17 for Bi 6s. A shell may have gaps between its marks, so its centre is a mean and needn't be a level. Weight in a distant band can pull a mark far out, and the centre too.", "The shares of the highest filled and the lowest empty state are means over any states that are degenerate with them. Those within 0.3 eV can differ, since a flatter band nearby can outweigh that state.", "The rest of the states lies in shells that aren't named, such as most elements' outer s, or in no orbital, as between the atoms.", "These states are calculated without spin–orbit coupling, which would split Bi 6p."], "caution": "The crystal's structure or ground state is in some doubt; see the notes after the results.", "structure": {"cell": {"a": 4.274, "b": 7.269, "c": 8.795}, "sites": [["Bi", "2a", 0, 0, 0], ["N", "4h", 0, 0.0752, 0.5], ["F", "2b", 0, 0.5, 0.5], ["F", "8l", 0, 0.1897, 0.1587]], "relaxed_in": "r²SCAN+rVV10", "starting_structure": "a calculated one from the Alexandria database"}, "values": {"filled_shells": {"Bi 6s": {"electrons_per_atom": 0.9, "centre_eV": -7.73, "lower_mark_eV": -8.4, "upper_mark_eV": -6.2}, "Bi 6p": {"electrons_per_atom": 0.8, "centre_eV": -3.09, "lower_mark_eV": -4.8, "upper_mark_eV": -1.3}, "N 2p": {"electrons_per_atom": 3.0, "centre_eV": -1.58, "lower_mark_eV": -3.5, "upper_mark_eV": -0.2}, "F 2p": {"electrons_per_atom": 5.5, "centre_eV": -1.26, "lower_mark_eV": -3.5, "upper_mark_eV": -0.2}}, "shares_within_0.3_eV_of_the_valence_band_top_percent": {"F 2p": 70, "N 2p": 19, "the rest": 11}, "shares_within_0.3_eV_of_the_conduction_band_bottom_percent": {"F 2p": 57, "Bi 6s": 38, "Bi 6p": 1, "the rest": 4}, "shares_of_the_highest_filled_state_percent": {"N 2p": 42, "F 2p": 34, "the rest": 23}, "shares_of_the_lowest_empty_state_percent": {"F 2p": 56, "Bi 6s": 39, "N 2p": 1, "the rest": 4}}, "ground_state": {"method": "r²SCAN+rVV10", "program": "our DFT code", "energy_above_hull_meV_per_atom": 62, "magnetic_order": "none"}, "notes_on_the_results": {"notes": ["The remaining notes are on the crystal's structure and ground state.", "The crystal's relaxation began in space group P-1 with 8 atoms in the primitive cell, and ended within 0.03 Å of the higher symmetry of space group Immm.", "Spin–orbit coupling narrows the gap in r²SCAN+rVV10 little, if at all. In our tests on such compounds of Pb, Bi or Po, that gap was typically 20 to 30% narrower than HSE06's, which may itself be too wide."]}, "run_times": {"this_property": ["Our DFT code, r²SCAN+rVV10 single point with density of states (8 atoms, 7×7×7 k-mesh, 15×15×15 k-mesh for the density of states): 24 s on 16 vCPUs (AMD EPYC)."]}}